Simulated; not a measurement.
{"material": "amorphous SiO₂/largely crystalline HfO₂ with an oxide layer of 75% Ta and 25% Nb", "family": "dipole layers between amorphous silica and largely crystalline hafnia", "design": {"dopant": "Ta", "codopant": "Nb", "share": 25}, "added_cations_1e14_per_cm2": {"Nb": 1.81, "Ta": 5.44}, "method": "Learned potentials made this structure. NEP89 quenched the two films, and PET-MAD relaxed them, and then, with every mass set to 25 u, melted the middle of the stack at 5000 K, held it at 3200 K for 4.5 ps, cooled it to 1400 K in 9 ps and then to 100 K, and relaxed it. r²SCAN at 500 eV (PAW, Γ point, dipole correction) then relaxed it for up to 12 steps, towards 0.12 eV/Å. Atoms tagged 0 stayed where the potentials put them, and those tagged 2 moved as one body. The undoped stacks' and crystalline oxides' values were calculated beforehand in the DFT code, with the same PAW files. A threshold shift is the vacuum step of a blank, which is the same stack with a layer of HfO₂, less this stack's.", "check_against_measurements": "This method missed its check: for six elements, differences between mean shifts were 0.32 V off, where 0.25 was allowed and predicting no change gives 0.44. That supports a large change's direction, and not its size. The other quantities are unchecked. No measured shift was compared for Nb.", "limits": "There is no silicon channel, gate metal or fixed charge, and the layer was put at the interface by hand. The potentials have no explicit long-range electrostatics. PET-MAD's energies favour large dipoles more than r²SCAN's do, so it probably exaggerates differences between layers. The slab's free faces can set its gap. The melt's height is fixed by an assumed volume for each oxide, which the added thickness mostly repeats.", "note": "This is one small glass. Its step scatters from glass to glass by 0.6 to 1.2 V, depending on the layer, so only the mean of many is a prediction. A state's shares are as the DFT code divides it among the atoms, and another division would give other shares.", "zero_of_the_shifts": "The blank only adds HfO₂ to HfO₂, which should shift nothing, yet its vacuum step lies 0.26 ± 0.05 V from that of the stack with no layer, for an unknown cause. So the zero of these shifts is unsure by about that much, and those from the blank were mostly more negative than the measured ones. This layer's mean shift is negative from the blank and positive from the stack with no layer, so the calculation doesn't show which way it moves a threshold.", "threshold_shift_of_all_cells_V": {"mean": -0.196, "standard_error": 0.076, "cells": 127, "mean_from_the_stack_with_no_layer": 0.067}, "r2SCAN": {"vacuum_step_hafnia_less_silica_eV": -1.476, "slab_gap_eV": 3.654, "highest_filled_state_shares": {"O": 0.94, "Si": 0.0, "Hf": 0.06, "Ta": 0.0, "Nb": 0.0}, "lowest_empty_state_shares": {"O": 0.33, "Si": 0.01, "Hf": 0.03, "Ta": 0.21, "Nb": 0.41}, "threshold_shift_V": -0.199, "largest_force_left_eV_per_angstrom": 0.118, "dopants": {"Nb": {"effective_coordination_number": 4.23, "oxygen_bond_angstrom": 1.904, "share_of_its_oxygens_on_Si": 0.12, "share_of_its_oxygens_on_Hf": 0.5}, "Ta": {"effective_coordination_number": 4.9, "oxygen_bond_angstrom": 1.94, "share_of_its_oxygens_on_Si": 0.36, "share_of_its_oxygens_on_Hf": 0.5}}, "Si_O_Si_bridges": 43, "oxygens_on_one_Si": 11, "O_O_bonds": 0}, "structure_from_the_learned_potentials": {"cell_angstrom": [10.5, 10.5, 30.0], "elements": "O O O Si O O O Si Si Si O O O O Si O O O O O O O O O O Si Si O O O Si Si O Si O O Si O O O Si Si Si O Si O O Si O O O O O O O O Si O Si O O Si Si O Si O Si Si O Si O O O Hf O O Hf O O Hf O O O Hf O O Hf Hf Hf O O Hf Hf O O O Hf Hf O O O O O O O Hf O Hf Hf Hf O O O O O O O Hf O O Hf O O Hf O Hf O O O Hf Hf O Hf O O O O O O O O Hf Hf O O O Ta O O Ta O Ta O Ta O Ta O O O O O O O O O O O O Ta Nb O Nb", "tags": "1001110110101101100000101001101011100010000010100111001000101100001101112212211111121222211122112122221221111212122211112211211111112121122221211111111111111111111111111111", "positions_angstrom": [[6.954, 1.529, 11.978], [8.244, 7.063, 5.351], [1.873, 1.411, 7.17], [3.666, 3.832, 12.535], [3.457, 5.557, 12.629], [2.229, 6.217, 10.381], [1.326, 9.439, 7.44], [7.618, 5.734, 11.304], [9.887, 2.719, 9.763], [7.905, 9.722, 8.647], [6.934, 2.511, 14.498], [9.821, 8.393, 6.63], [9.047, 2.193, 16.043], [2.401, 2.818, 12.605], [4.308, 3.884, 6.56], [1.725, 0.263, 12.066], [6.027, 2.974, 9.902], [9.495, 9.501, 8.976], [7.973, 9.884, 5.436], [5.726, 4.216, 5.836], [7.394, 2.097, 5.704], [3.8, 10.243, 7.665], [0.198, 1.931, 13.455], [7.485, 3.846, 7.753], [7.464, 5.808, 9.675], [7.238, 3.66, 6.14], [0.405, 1.994, 6.92], [0.539, 2.362, 10.823], [7.717, 4.127, 11.646], [1.698, 5.361, 7.906], [5.725, 7.492, 12.795], [2.68, 9.256, 8.287], [3.792, 3.92, 10.821], [1.758, 9.287, 11.379], [8.507, 2.028, 10.21], [7.784, 0.582, 7.766], [1.443, 4.853, 6.376], [3.001, 4.612, 5.865], [5.035, 2.92, 12.712], [8.394, 4.509, 5.362], [8.338, 4.94, 8.611], [3.43, 1.327, 7.56], [1.965, 6.646, 8.846], [0.536, 7.417, 8.903], [9.507, 8.192, 12.309], [4.382, 4.26, 8.164], [9.524, 4.288, 9.55], [0.031, 8.687, 8.032], [7.431, 8.528, 7.608], [2.326, 9.542, 9.872], [4.948, 7.241, 14.213], [8.57, 9.532, 12.077], [0.649, 3.451, 6.283], [0.347, 5.81, 5.573], [7.004, 9.883, 10.001], [4.195, 2.248, 6.473], [9.213, 5.822, 5.888], [9.158, 5.789, 7.515], [6.032, 1.869, 13.37], [9.852, 1.128, 6.04], [5.337, 8.604, 11.655], [1.223, 1.821, 12.2], [8.248, 0.815, 6.212], [3.086, 7.684, 8.227], [8.273, 8.459, 6.193], [10.147, 2.132, 8.315], [2.255, 6.488, 11.985], [4.469, 3.309, 9.516], [3.798, 1.894, 9.032], [7.258, 2.756, 10.889], [10.048, 6.66, 16.028], [6.249, 6.158, 12.081], [9.183, 0.941, 22.373], [5.26, 9.777, 23.074], [6.317, 4.324, 18.936], [3.986, 2.635, 24.271], [5.459, 6.098, 22.761], [6.949, 9.258, 21.419], [9.731, 4.947, 19.774], [0.321, 9.57, 18.809], [2.431, 6.52, 15.362], [7.683, 7.933, 16.279], [3.406, 6.733, 19.114], [2.879, 7.66, 24.018], [9.82, 8.053, 13.892], [1.091, 4.311, 22.578], [5.353, 2.565, 22.731], [7.813, 0.898, 23.909], [0.422, 6.307, 22.561], [8.759, 6.812, 11.765], [3.873, 1.147, 18.382], [7.571, 0.703, 20.571], [2.639, 4.314, 23.88], [3.44, 9.615, 24.466], [8.995, 3.797, 22.109], [7.346, 6.577, 21.713], [0.021, 2.509, 22.838], [4.75, 9.674, 18.416], [6.058, 8.046, 23.563], [6.908, 5.885, 24.258], [3.845, 4.218, 22.235], [6.374, 4.283, 22.354], [1.864, 6.34, 21.097], [8.773, 9.419, 23.871], [1.185, 8.255, 23.108], [9.566, 8.782, 15.806], [1.037, 0.92, 19.009], [5.517, 6.203, 18.729], [7.851, 4.432, 20.378], [8.034, 7.519, 23.432], [6.59, 0.514, 18.818], [9.182, 2.568, 24.391], [5.529, 2.306, 20.683], [1.508, 2.644, 24.443], [1.61, 6.069, 24.322], [1.163, 0.652, 22.903], [6.159, 8.161, 18.932], [7.909, 7.976, 20.218], [8.115, 2.502, 19.933], [4.983, 5.818, 20.654], [10.27, 9.748, 22.31], [3.913, 7.688, 22.36], [4.361, 9.468, 20.401], [5.508, 2.522, 18.772], [6.197, 10.455, 24.649], [3.055, 4.848, 20.379], [9.501, 7.768, 21.879], [9.176, 9.931, 20.302], [4.275, 5.786, 17.014], [2.852, 8.224, 20.528], [6.199, 8.798, 15.474], [0.76, 8.617, 17.019], [7.945, 4.211, 23.756], [8.748, 4.84, 14.368], [6.476, 0.836, 22.344], [1.09, 9.195, 20.704], [3.778, 3.688, 18.739], [6.707, 2.65, 24.239], [9.338, 5.944, 23.768], [3.863, 0.838, 22.395], [4.064, 5.926, 24.28], [2.516, 7.349, 17.277], [2.738, 1.034, 24.042], [2.583, 9.029, 18.592], [0.28, 8.607, 11.411], [7.947, 10.225, 15.27], [4.119, 5.647, 15.129], [3.714, 4.022, 14.409], [4.422, 8.401, 16.785], [7.675, 0.759, 16.838], [5.686, 0.272, 13.486], [0.276, 1.941, 15.372], [0.665, 4.081, 15.079], [6.756, 9.906, 11.933], [7.64, 6.21, 19.197], [2.257, 2.233, 18.542], [9.602, 7.759, 18.894], [0.215, 0.128, 15.447], [8.639, 4.747, 17.116], [6.809, 2.533, 17.071], [9.083, 10.252, 17.623], [6.878, 8.459, 13.466], [1.107, 5.952, 18.022], [1.569, 2.386, 16.789], [6.143, 5.05, 15.472], [5.893, 10.431, 16.627], [1.737, 3.303, 20.04], [2.604, 8.097, 12.156], [7.589, 3.974, 15.708], [9.759, 5.949, 18.197], [0.909, 6.036, 12.807], [10.482, 5.63, 14.512]]}, "structure_after_r2SCAN": {"cell_angstrom": [10.5, 10.5, 30.0], "elements": "O O O Si O O O Si Si Si O O O O Si O O O O O O O O O O Si Si O O O Si Si O Si O O Si O O O Si Si Si O Si O O Si O O O O O O O O Si O Si O O Si Si O Si O Si Si O Si O O O Hf O O Hf O O Hf O O O Hf O O Hf Hf Hf O O Hf Hf O O O Hf Hf O O O O O O O Hf O Hf Hf Hf O O O O O O O Hf O O Hf O O Hf O Hf O O O Hf Hf O Hf O O O O O O O O Hf Hf O O O Ta O O Ta O Ta O Ta O Ta O O O O O O O O O O O O Ta Nb O Nb", "tags": "1001110110101101100000101001101011100010000010100111001000101100001101112212211111121222211122112122221221111212122211112211211111112121122221211111111111111111111111111111", "positions_angstrom": [[6.902, 1.483, 11.928], [8.244, 7.063, 5.351], [1.873, 1.411, 7.17], [3.613, 3.778, 12.517], [3.403, 5.536, 12.622], [2.247, 6.196, 10.36], [1.326, 9.439, 7.44], [7.57, 5.708, 11.262], [9.872, 2.722, 9.749], [7.905, 9.722, 8.647], [6.892, 2.425, 14.416], [9.821, 8.393, 6.63], [8.975, 2.223, 15.913], [2.351, 2.765, 12.568], [4.308, 3.884, 6.56], [1.668, 0.234, 12.053], [6.014, 2.968, 9.888], [9.495, 9.501, 8.976], [7.973, 9.884, 5.436], [5.726, 4.216, 5.836], [7.394, 2.097, 5.704], [3.8, 10.243, 7.665], [0.076, 1.941, 13.315], [7.485, 3.846, 7.753], [7.422, 5.794, 9.637], [7.238, 3.66, 6.14], [0.405, 1.994, 6.92], [0.563, 2.348, 10.745], [7.683, 4.109, 11.624], [1.698, 5.361, 7.906], [5.652, 7.474, 12.66], [2.68, 9.256, 8.287], [3.77, 3.918, 10.812], [1.725, 9.268, 11.357], [8.503, 2.021, 10.214], [7.784, 0.582, 7.766], [1.443, 4.853, 6.376], [3.001, 4.612, 5.865], [4.962, 2.825, 12.66], [8.394, 4.509, 5.362], [8.338, 4.94, 8.611], [3.43, 1.327, 7.56], [1.965, 6.646, 8.846], [0.536, 7.417, 8.903], [9.46, 8.181, 12.208], [4.382, 4.26, 8.164], [9.511, 4.293, 9.56], [0.031, 8.687, 8.032], [7.431, 8.528, 7.608], [2.328, 9.543, 9.87], [4.846, 7.272, 14.062], [8.534, 9.523, 11.973], [0.649, 3.451, 6.283], [0.347, 5.81, 5.573], [6.952, 9.886, 9.945], [4.195, 2.248, 6.473], [9.213, 5.822, 5.888], [9.158, 5.789, 7.515], [5.965, 1.787, 13.31], [9.852, 1.128, 6.04], [5.276, 8.592, 11.536], [1.171, 1.792, 12.136], [8.248, 0.815, 6.212], [3.086, 7.684, 8.227], [8.273, 8.459, 6.193], [10.147, 2.132, 8.315], [2.213, 6.476, 11.954], [4.459, 3.309, 9.512], [3.798, 1.894, 9.032], [7.237, 2.732, 10.875], [9.902, 6.677, 15.903], [6.176, 6.124, 11.987], [9.052, 0.985, 22.138], [5.128, 9.821, 22.839], [6.181, 4.389, 18.725], [3.854, 2.679, 24.037], [5.327, 6.142, 22.527], [6.857, 9.302, 21.207], [9.614, 5.03, 19.629], [0.216, 9.625, 18.598], [2.297, 6.507, 15.174], [7.527, 7.976, 16.107], [3.293, 6.784, 18.896], [2.748, 7.704, 23.783], [9.768, 8.038, 13.783], [0.96, 4.355, 22.344], [5.221, 2.609, 22.496], [7.682, 0.942, 23.675], [0.29, 6.351, 22.326], [8.707, 6.802, 11.688], [3.771, 1.187, 18.199], [7.461, 0.758, 20.354], [2.508, 4.358, 23.646], [3.308, 9.659, 24.232], [8.854, 3.827, 21.883], [7.229, 6.607, 21.48], [-0.111, 2.553, 22.604], [4.652, 9.722, 18.229], [5.927, 8.09, 23.328], [6.776, 5.929, 24.024], [3.714, 4.262, 22.001], [6.242, 4.327, 22.12], [1.759, 6.396, 20.891], [8.642, 9.463, 23.637], [1.053, 8.3, 22.874], [9.434, 8.801, 15.663], [0.918, 0.969, 18.798], [5.406, 6.268, 18.522], [7.714, 4.48, 20.159], [7.903, 7.564, 23.198], [6.478, 0.557, 18.607], [9.05, 2.612, 24.156], [5.438, 2.361, 20.456], [1.377, 2.688, 24.209], [1.478, 6.113, 24.088], [1.032, 0.696, 22.668], [6.052, 8.219, 18.737], [7.802, 8.024, 19.999], [8.001, 2.555, 19.696], [4.858, 5.87, 20.432], [10.139, 9.792, 22.075], [3.781, 7.732, 22.125], [4.246, 9.522, 20.206], [5.395, 2.578, 18.552], [6.065, 10.499, 24.414], [2.923, 4.896, 20.15], [9.376, 7.817, 21.642], [9.062, 9.98, 20.072], [4.191, 5.843, 16.806], [2.733, 8.27, 20.312], [6.062, 8.86, 15.284], [0.664, 8.641, 16.816], [7.814, 4.255, 23.522], [8.661, 4.862, 14.214], [6.345, 0.88, 22.11], [0.962, 9.239, 20.48], [3.657, 3.738, 18.514], [6.575, 2.694, 24.005], [9.206, 5.988, 23.534], [3.731, 0.882, 22.161], [3.933, 5.97, 24.046], [2.399, 7.394, 17.077], [2.607, 1.078, 23.807], [2.47, 9.072, 18.388], [0.253, 8.582, 11.337], [7.861, 10.249, 15.07], [4.003, 5.652, 14.942], [3.645, 3.963, 14.335], [4.307, 8.449, 16.593], [7.565, 0.803, 16.632], [5.614, 0.193, 13.432], [0.192, 1.956, 15.227], [0.558, 4.102, 14.94], [6.714, 9.874, 11.856], [7.531, 6.259, 18.963], [2.166, 2.268, 18.352], [9.493, 7.808, 18.67], [0.109, 0.15, 15.299], [8.521, 4.76, 16.971], [6.719, 2.583, 16.913], [8.966, 10.287, 17.427], [6.85, 8.394, 13.316], [1.008, 5.977, 17.844], [1.526, 2.407, 16.587], [6.039, 5.015, 15.252], [5.775, 10.493, 16.42], [1.63, 3.337, 19.852], [2.557, 8.081, 12.148], [7.512, 3.992, 15.543], [9.653, 5.989, 18.02], [0.836, 6.017, 12.689], [10.396, 5.659, 14.394]]}, "run_times": ["melt and quench of 2 cells with the learned potential PET-MAD, 64 runs (172 atoms): 3,466 to 6,627 s each on 4 vCPUs (AMD EPYC, Intel Xeon).", "r²SCAN relaxation, 128 runs (172 atoms): 137 to 808 s each on 16 vCPUs (AMD EPYC, Intel Xeon).", "HSE06 single point, 4 runs (172 atoms): 474 to 618 s each on 16 vCPUs (AMD EPYC)."]}